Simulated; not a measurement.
{"formula": "MgFeGe", "space_group": "P4/nmm", "property": "magnetocrystalline anisotropy and orbital moments", "method": {"name": "r²SCAN with spin–orbit coupling, in the projected form, by second variation, summed by tetrahedra", "program": "dft", "known_error": "On 20 ferromagnetic metals in our tests, given their measured structures and orders, it had the measured easy direction for 16 and the anisotropy constant within a factor of two for 10, but another order can reverse its sign. r²SCAN has no unique form for spins that can tilt. On 60 random magnets with small cells, in the DFT code but with smearing, older PAW data and coarser k-meshes, the spin–orbit part in its multicollinear form, which we trust less, differed from the projected form's by a median of 21%, and had the other sign for 6. In the projected form, second variation came within 10% of self-consistent runs for 56 of the 58 of those that had both."}, "notes": ["These values belong to the calculated collinear order, which may well not be the real one, and another order would have others.", "The anisotropy is for 0 K, and includes the dipolar energy. We haven't tested the orbital moments against measurements.", "The remaining notes are on the crystal's structure and ground state.", "r²SCAN puts the magnetic metals Cr, Fe and Co too low in energy beside many of their compounds, so one that has been made can seem unstable, most of all where that element is among its competing phases.", "r²SCAN can give a metal moments that are too large, or that the real one lacks, and can choose the wrong order."], "structure": {"origin_choice": 2, "cell": {"a": 3.816, "c": 6.598}, "sites": [["Mg", "2c", 0.25, 0.25, 0.3361], ["Fe", "2a", 0.75, 0.25, 0], ["Ge", "2c", 0.25, 0.25, 0.753]], "relaxed_in": "r²SCAN", "starting_structure": "a calculated one, made by putting other elements into a structure from the Materials Project or the Crystallography Open Database and relaxing it with the learned potential PET-OMat"}, "values": {"anisotropy_constant_MJ_per_m3": -0.27, "anisotropy_energy_meV_per_magnetic_atom": -0.08, "easy_plane_at_right_angles_to": "c", "direction_is_clear_of_the_k_point_error": true, "field_that_turns_it_out_of_the_plane_T": 1.1, "spin_magnetisation_T": 0.6, "orbital_moments_μB": {"spins along c": {"Fe": 0.062}, "spins along a": {"Fe": 0.064}}}, "ground_state": {"method": "r²SCAN", "program": "dft", "energy_above_hull_meV_per_atom": 43, "magnetic_order": "ferromagnetic"}, "notes_on_the_results": {"notes": ["Spin–orbit coupling is added to the collinear state by second variation. In r²SCAN the spin moments within atomic spheres are Fe 2.68, Ge −0.08 μB.", "The spins lie in the plane at right angles to c. Along c they cost 0.080 meV per magnetic atom more, so K = −0.268 MJ/m³, to within about 0.029 from the k-points and how they are summed.", "In meV per magnetic atom, the energy along a less that along c is made of −0.012 from spin–orbit coupling in second variation with smearing, +0.010 from removing the smearing and −0.078 from the dipolar fields between the atoms (without a sample's shape). Half the change in each element's spin–orbit energy is Mg −0.001, Fe −0.001, Ge −0.013. That splits what two elements cause together equally between them, and would add up to the first part if second order were exact. The shares leave out what removing the smearing adds, so they are at best a rough guide to which element causes the anisotropy.", "Orbital moments are means over a site's atoms, projected on orthogonalised (Löwdin) atomic orbitals, in second variation, and positive where parallel to the atom's spin.", "As a magnet it has no easy axis, and so no magnetic hardness.", "The dipolar part is summed over the spin density of the run without spin–orbit coupling. It leaves out each atom's field on itself, taking an atom to be all the points that lie nearest to it. With touching spheres as the atoms, it would be −0.076 meV per magnetic atom, in place of −0.078.", "In its projected form, r²SCAN sees the spin density only along the direction that is being tested, so a tilt of the spins away from that direction has no exchange field.", "The finest k-mesh has 3,456 points. The directions' energies are summed on it by tetrahedra, which have no smearing but converge more slowly with the k-mesh. The density, the spin and orbital moments and the elements' shares have a Gaussian smearing of 0.1 eV. The PAW data and the cutoff, of 561 eV, are the defaults of the DFT code."]}, "run_times": {"this_property": ["r²SCAN single point (6 atoms, 432 k-points, spin-polarised): 11 s on 4 vCPUs (Intel Xeon).", "NumPy and SciPy, dipolar sum over the spin density: 2 s on 4 vCPUs (Intel Xeon).", "r²SCAN single point with force-theorem magnetic anisotropy, continued from the converged state (6 atoms, 432 k-points, 3,456-point k-mesh for the non-self-consistent bands, spin-polarised): 62 s on 4 vCPUs (Intel Xeon).", "Together these used 5.0 vCPU-minutes."]}}